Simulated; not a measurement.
{"series": "Selective deposition: a molecule's loss from a layer of each inhibitor on bare Co(0001), by H₂O [water]", "what_changes": "the inhibitor", "about": "These values are gathered from the members' own records, and the series may have further members that aren't given here. A pair of members is compared in the methods that have both. The methods disagree on it if two put it in opposite orders, each by more than any stated margin, and it's otherwise too close to tell if one is within that margin. Signs are counted likewise. A percentage is null where the mean size is within the margin. Agreement between methods doesn't show that they're right.", "quantities": [{"quantity": "the energy of the fastest reaction's top, from the reactants, in eV", "methods_and_checks": ["Each member is the first loss from one small, full layer, of a molecule from its better-held half (or of the nearest pairs, for a disulfide). A molecule's going back as it came is left out of the losses by heat. Which sorts were searched depends on what lies near those molecules, such as a proton of the face's, so a difference between members may be their packings' doing. A lower path, or another reaction altogether, may exist. Plane-wave PAW DFT on slabs in the DFT code. Learned potentials proposed the structures, r²SCAN+rVV10 converged them, and any other method is a single point on those. Energies have no zero-point terms. The fastest of the searched reactions is taken for each member, by transition-state theory at 250 °C and 10 Pa, so its sort can change along the series. No rate can exceed the gas's collisions with a site. A star marks what is bound to the surface, and an amorphous face is one small patch, whose sites may not be typical. A product can fall back until its by-product leaves, or until a further step uses it up, which is assumed to take a second. An H atom that splits off an arriving molecule on a metal is assumed not to return. This method's transition states missed our check against measurements: r²SCAN+rVV10 put 18 of 19, mostly of small molecules on silicon and metals, lower against the gas than experiments do, and was off by 0.38 eV on average (76% of their mean size, or 3.7 decades in a rate at 250 °C), and rev-vdW-DF2 by 0.30 eV (59%). A second check judged r²SCAN+rVV10's mean errors by pass marks that we fixed beforehand. Its measurements are mostly of small molecules, and its desorptions mostly of weakly bound ones, near 200 K. The 55 free-energy barriers to desorption from metals were 22% off, mostly too high, which passes, but is no better than guessing one value for all (rev-vdW-DF2 was 30% off, mostly too low, and misses). Without Au and Ag r²SCAN+rVV10's error is 32%, which would miss. The 31 on bare oxides and graphite were 18% off, which passes (rev-vdW-DF2 was 29% off, and misses). The 20 prefactors of desorption were 1.5 decades off, mostly too high, which only just passes, but is no better than guessing one value for all. The 16 free-energy barriers to a first reaction on metals were 26% off, mostly too low, which misses (rev-vdW-DF2 was 26% off, mostly too low, and misses). The 14 free-energy barriers to a layer's decomposition on metals were 51% off, mostly too high, which misses, and is no better than guessing one value for all (rev-vdW-DF2 was 50% off, and misses). The worst was four times too high, in a perfect layer that left its fragments no free site, and 3 more layers gave no value. The 10 chances that a precursor reacts at a collision were 4.2 decades off, too high in 8, which misses, and is no better than guessing one value for all (rev-vdW-DF2 was 4.0 decades off, too high in 8, and misses). About half of those references are our estimates from the dose that saturates a face, whereas the calculation is for its best site. The 12 chances that H₂ or CH₄ reacts at a collision with a metal were 1.6 decades off, too high in 12, which passes (rev-vdW-DF2 was 1.0 decades off, too high in 10, and passes). The 43 full layers' densities were 27% off, which misses. On metals the outcome was right for 42 of 43 molecules that react on heating, and 18 of 27 that leave whole, which misses. Another 5 of its slowest cases hadn't ended. No rate was checked for a precursor of Mo, Ru or Hf, on a native oxide, or for any precursor on a layer. These are calculated steps on ideal slabs, and no forecast of whether or where a film grows, even where the methods agree. A rule that we built on such steps called 22 of 50 published cases of selective deposition rightly (44%), where always saying “no selectivity” gets 25."], "members": [{"member": "AcOH [acetic acid]", "note": "C₂H₃O₂* + H₂O → AcOH + OH*. Its top is no saddle, but a structure on the way that stands in for one, so it's rough. An estimate of a top's vibrations is raised by 0.13 eV at 500 K, which is the median excess of the calculated ones in like losses. In r²SCAN+rVV10 its products lie 0.46 eV above that top, which can matter more to its rate. Its cell is the wider one.", "r²SCAN+rVV10": -0.02, "rev-vdW-DF2": -0.02, "optB88-vdW": -0.04}, {"member": "BuPO₃H₂ [butylphosphonic acid]", "note": "C₄H₁₀O₃P* + H₂O → BuPO₃H₂ + OH*. In r²SCAN+rVV10 its products lie 0.71 eV above that top, which can matter more to its rate. Its cell is the wider one. The layer is crowded, in that its weakest molecule gains 0.4 eV less than a lone one in r²SCAN+rVV10. Any one molecule's loss can relieve that, so a fast loss may only thin the layer. ", "rev-vdW-DF2": 0.92}, {"member": "EtOH [ethanol]", "note": "C₂H₅O* + H₂O → EtOH + OH*. In r²SCAN+rVV10 its products lie 0.23 eV above that top, which can matter more to its rate. Its cell is the wider one. The face has rearranged under the bound molecule, in that 1 of its Co–O bonds parted. The binding includes that, and no barrier to it was searched for. The layer is crowded, in that its weakest molecule gains 0.6 eV less than a lone one in r²SCAN+rVV10. Any one molecule's loss can relieve that, so a fast loss may only thin the layer. ", "r²SCAN+rVV10": 0.21, "rev-vdW-DF2": 0.25, "optB88-vdW": 0.21}, {"member": "Hacac [acetylacetone (enol)]", "note": "C₅H₇O₂* + H₂O → Hacac + OH*. A stretch of its way has no located saddle, and a higher one may lie there. In r²SCAN+rVV10 its products lie 0.32 eV above that top, which can matter more to its rate. Its cell is the wider one. The layer is crowded, in that its weakest molecule gains 0.7 eV less than a lone one in r²SCAN+rVV10. Any one molecule's loss can relieve that, so a fast loss may only thin the layer.", "r²SCAN+rVV10": 0.45, "rev-vdW-DF2": 0.46, "optB88-vdW": 0.45}, {"member": "SiMe₂(NMe₂)₂ [bis(dimethylamino)dimethylsilane]", "note": "C₆H₁₇N₂Si* + H₂O → SiMe₂(NMe₂)₂ + OH*. Its cell is the wider one.", "r²SCAN+rVV10": 0.53, "rev-vdW-DF2": 0.65, "optB88-vdW": 0.61}, {"member": "SiMe₃(NMe₂) [(dimethylamino)trimethylsilane]", "note": "C₅H₁₄NSi* + H₂O → SiMe₃(NMe₂) + OH*. Its cell is the wider one.", "rev-vdW-DF2": 0.41}, {"member": "butanal", "note": "C₄H₇O* + H₂O → butanal + OH*. A stretch of its way has no located saddle, and a higher one may lie there. Its cell is the wider one. The layer is crowded, in that its weakest molecule gains 0.4 eV less than a lone one in r²SCAN+rVV10. Any one molecule's loss can relieve that, so a fast loss may only thin the layer.", "r²SCAN+rVV10": 1.26, "rev-vdW-DF2": 1.33, "optB88-vdW": 1.34}, {"member": "hexyne [3-hexyne]", "note": "C₆H₉* + H₂O → hexyne + OH*. A stretch of its way has no located saddle, and a higher one may lie there. Its cell is the wider one. The layer is crowded, in that its weakest molecule gains 1.4 eV less than a lone one in r²SCAN+rVV10. Any one molecule's loss can relieve that, so a fast loss may only thin the layer.", "r²SCAN+rVV10": 0.59, "rev-vdW-DF2": 0.8}]}, {"quantity": "the fastest reaction's barrier from the bound molecule, in eV", "methods_and_checks": ["Each member is the first loss from one small, full layer, of a molecule from its better-held half (or of the nearest pairs, for a disulfide). A molecule's going back as it came is left out of the losses by heat. Which sorts were searched depends on what lies near those molecules, such as a proton of the face's, so a difference between members may be their packings' doing. A lower path, or another reaction altogether, may exist. Plane-wave PAW DFT on slabs in the DFT code. Learned potentials proposed the structures, r²SCAN+rVV10 converged them, and any other method is a single point on those. Energies have no zero-point terms. The fastest of the searched reactions is taken for each member, by transition-state theory at 250 °C and 10 Pa, so its sort can change along the series. No rate can exceed the gas's collisions with a site. A star marks what is bound to the surface, and an amorphous face is one small patch, whose sites may not be typical. A product can fall back until its by-product leaves, or until a further step uses it up, which is assumed to take a second. An H atom that splits off an arriving molecule on a metal is assumed not to return. This method's transition states missed our check against measurements: r²SCAN+rVV10 put 18 of 19, mostly of small molecules on silicon and metals, lower against the gas than experiments do, and was off by 0.38 eV on average (76% of their mean size, or 3.7 decades in a rate at 250 °C), and rev-vdW-DF2 by 0.30 eV (59%). A second check judged r²SCAN+rVV10's mean errors by pass marks that we fixed beforehand. Its measurements are mostly of small molecules, and its desorptions mostly of weakly bound ones, near 200 K. The 55 free-energy barriers to desorption from metals were 22% off, mostly too high, which passes, but is no better than guessing one value for all (rev-vdW-DF2 was 30% off, mostly too low, and misses). Without Au and Ag r²SCAN+rVV10's error is 32%, which would miss. The 31 on bare oxides and graphite were 18% off, which passes (rev-vdW-DF2 was 29% off, and misses). The 20 prefactors of desorption were 1.5 decades off, mostly too high, which only just passes, but is no better than guessing one value for all. The 16 free-energy barriers to a first reaction on metals were 26% off, mostly too low, which misses (rev-vdW-DF2 was 26% off, mostly too low, and misses). The 14 free-energy barriers to a layer's decomposition on metals were 51% off, mostly too high, which misses, and is no better than guessing one value for all (rev-vdW-DF2 was 50% off, and misses). The worst was four times too high, in a perfect layer that left its fragments no free site, and 3 more layers gave no value. The 10 chances that a precursor reacts at a collision were 4.2 decades off, too high in 8, which misses, and is no better than guessing one value for all (rev-vdW-DF2 was 4.0 decades off, too high in 8, and misses). About half of those references are our estimates from the dose that saturates a face, whereas the calculation is for its best site. The 12 chances that H₂ or CH₄ reacts at a collision with a metal were 1.6 decades off, too high in 12, which passes (rev-vdW-DF2 was 1.0 decades off, too high in 10, and passes). The 43 full layers' densities were 27% off, which misses. On metals the outcome was right for 42 of 43 molecules that react on heating, and 18 of 27 that leave whole, which misses. Another 5 of its slowest cases hadn't ended. No rate was checked for a precursor of Mo, Ru or Hf, on a native oxide, or for any precursor on a layer. These are calculated steps on ideal slabs, and no forecast of whether or where a film grows, even where the methods agree. A rule that we built on such steps called 22 of 50 published cases of selective deposition rightly (44%), where always saying “no selectivity” gets 25."], "members": [{"member": "AcOH [acetic acid]", "note": "C₂H₃O₂* + H₂O → AcOH + OH*. Its top is no saddle, but a structure on the way that stands in for one, so it's rough. An estimate of a top's vibrations is raised by 0.13 eV at 500 K, which is the median excess of the calculated ones in like losses. In r²SCAN+rVV10 its products lie 0.46 eV above that top, which can matter more to its rate. Its cell is the wider one.", "r²SCAN+rVV10": 0.63, "rev-vdW-DF2": 0.52, "optB88-vdW": 0.55}, {"member": "BuPO₃H₂ [butylphosphonic acid]", "note": "C₄H₁₀O₃P* + H₂O → BuPO₃H₂ + OH*. In r²SCAN+rVV10 its products lie 0.71 eV above that top, which can matter more to its rate. Its cell is the wider one. The layer is crowded, in that its weakest molecule gains 0.4 eV less than a lone one in r²SCAN+rVV10. Any one molecule's loss can relieve that, so a fast loss may only thin the layer. ", "rev-vdW-DF2": 0.92}, {"member": "EtOH [ethanol]", "note": "C₂H₅O* + H₂O → EtOH + OH*. In r²SCAN+rVV10 its products lie 0.23 eV above that top, which can matter more to its rate. Its cell is the wider one. The face has rearranged under the bound molecule, in that 1 of its Co–O bonds parted. The binding includes that, and no barrier to it was searched for. The layer is crowded, in that its weakest molecule gains 0.6 eV less than a lone one in r²SCAN+rVV10. Any one molecule's loss can relieve that, so a fast loss may only thin the layer. ", "r²SCAN+rVV10": 0.22, "rev-vdW-DF2": 0.18, "optB88-vdW": 0.17}, {"member": "Hacac [acetylacetone (enol)]", "note": "C₅H₇O₂* + H₂O → Hacac + OH*. A stretch of its way has no located saddle, and a higher one may lie there. In r²SCAN+rVV10 its products lie 0.32 eV above that top, which can matter more to its rate. Its cell is the wider one. The layer is crowded, in that its weakest molecule gains 0.7 eV less than a lone one in r²SCAN+rVV10. Any one molecule's loss can relieve that, so a fast loss may only thin the layer.", "rev-vdW-DF2": 0.76, "optB88-vdW": 0.8}, {"member": "SiMe₂(NMe₂)₂ [bis(dimethylamino)dimethylsilane]", "note": "C₆H₁₇N₂Si* + H₂O → SiMe₂(NMe₂)₂ + OH*. Its cell is the wider one.", "r²SCAN+rVV10": 1.02, "rev-vdW-DF2": 1.05, "optB88-vdW": 1.03}, {"member": "SiMe₃(NMe₂) [(dimethylamino)trimethylsilane]", "note": "C₅H₁₄NSi* + H₂O → SiMe₃(NMe₂) + OH*. Its cell is the wider one.", "r²SCAN+rVV10": 0.87, "rev-vdW-DF2": 0.81}, {"member": "hexyne [3-hexyne]", "note": "C₆H₉* + H₂O → hexyne + OH*. A stretch of its way has no located saddle, and a higher one may lie there. Its cell is the wider one. The layer is crowded, in that its weakest molecule gains 1.4 eV less than a lone one in r²SCAN+rVV10. Any one molecule's loss can relieve that, so a fast loss may only thin the layer.", "r²SCAN+rVV10": 0.83, "rev-vdW-DF2": 0.99, "optB88-vdW": 1.01}]}, {"quantity": "the fastest reaction's effective free-energy barrier G at 250 °C and 10 Pa, in eV, such that its rate for a site is (kT/h) exp(−G/kT)", "methods_and_checks": ["Each member is the first loss from one small, full layer, of a molecule from its better-held half (or of the nearest pairs, for a disulfide). A molecule's going back as it came is left out of the losses by heat. Which sorts were searched depends on what lies near those molecules, such as a proton of the face's, so a difference between members may be their packings' doing. A lower path, or another reaction altogether, may exist. Plane-wave PAW DFT on slabs in the DFT code. Learned potentials proposed the structures, r²SCAN+rVV10 converged them, and any other method is a single point on those. Energies have no zero-point terms. The fastest of the searched reactions is taken for each member, by transition-state theory at 250 °C and 10 Pa, so its sort can change along the series. No rate can exceed the gas's collisions with a site. A star marks what is bound to the surface, and an amorphous face is one small patch, whose sites may not be typical. A product can fall back until its by-product leaves, or until a further step uses it up, which is assumed to take a second. An H atom that splits off an arriving molecule on a metal is assumed not to return. This method's transition states missed our check against measurements: r²SCAN+rVV10 put 18 of 19, mostly of small molecules on silicon and metals, lower against the gas than experiments do, and was off by 0.38 eV on average (76% of their mean size, or 3.7 decades in a rate at 250 °C), and rev-vdW-DF2 by 0.30 eV (59%). A second check judged r²SCAN+rVV10's mean errors by pass marks that we fixed beforehand. Its measurements are mostly of small molecules, and its desorptions mostly of weakly bound ones, near 200 K. The 55 free-energy barriers to desorption from metals were 22% off, mostly too high, which passes, but is no better than guessing one value for all (rev-vdW-DF2 was 30% off, mostly too low, and misses). Without Au and Ag r²SCAN+rVV10's error is 32%, which would miss. The 31 on bare oxides and graphite were 18% off, which passes (rev-vdW-DF2 was 29% off, and misses). The 20 prefactors of desorption were 1.5 decades off, mostly too high, which only just passes, but is no better than guessing one value for all. The 16 free-energy barriers to a first reaction on metals were 26% off, mostly too low, which misses (rev-vdW-DF2 was 26% off, mostly too low, and misses). The 14 free-energy barriers to a layer's decomposition on metals were 51% off, mostly too high, which misses, and is no better than guessing one value for all (rev-vdW-DF2 was 50% off, and misses). The worst was four times too high, in a perfect layer that left its fragments no free site, and 3 more layers gave no value. The 10 chances that a precursor reacts at a collision were 4.2 decades off, too high in 8, which misses, and is no better than guessing one value for all (rev-vdW-DF2 was 4.0 decades off, too high in 8, and misses). About half of those references are our estimates from the dose that saturates a face, whereas the calculation is for its best site. The 12 chances that H₂ or CH₄ reacts at a collision with a metal were 1.6 decades off, too high in 12, which passes (rev-vdW-DF2 was 1.0 decades off, too high in 10, and passes). The 43 full layers' densities were 27% off, which misses. On metals the outcome was right for 42 of 43 molecules that react on heating, and 18 of 27 that leave whole, which misses. Another 5 of its slowest cases hadn't ended. No rate was checked for a precursor of Mo, Ru or Hf, on a native oxide, or for any precursor on a layer. These are calculated steps on ideal slabs, and no forecast of whether or where a film grows, even where the methods agree. A rule that we built on such steps called 22 of 50 published cases of selective deposition rightly (44%), where always saying “no selectivity” gets 25."], "members": [{"member": "AcOH [acetic acid]", "note": "C₂H₃O₂* + H₂O → AcOH + OH*. Its top is no saddle, but a structure on the way that stands in for one, so it's rough. An estimate of a top's vibrations is raised by 0.13 eV at 500 K, which is the median excess of the calculated ones in like losses. In r²SCAN+rVV10 its products lie 0.46 eV above that top, which can matter more to its rate. In r²SCAN+rVV10 that rate is 10^0.8 s⁻¹. Its cell is the wider one.", "r²SCAN+rVV10": 1.27, "rev-vdW-DF2": 1.27, "optB88-vdW": 1.24}, {"member": "BuPO₃H₂ [butylphosphonic acid]", "note": "C₄H₁₀O₃P* + H₂O → BuPO₃H₂ + OH*. In r²SCAN+rVV10 its products lie 0.71 eV above that top, which can matter more to its rate. In r²SCAN+rVV10 that rate is 10^-6.0 s⁻¹. Its cell is the wider one. The layer is crowded, in that its weakest molecule gains 0.4 eV less than a lone one in r²SCAN+rVV10. Any one molecule's loss can relieve that, so a fast loss may only thin the layer. ", "rev-vdW-DF2": 2.23, "optB88-vdW": 2.24}, {"member": "EtOH [ethanol]", "note": "C₂H₅O* + H₂O → EtOH + OH*. In r²SCAN+rVV10 its products lie 0.23 eV above that top, which can matter more to its rate. In r²SCAN+rVV10 that rate is 10^-1.8 s⁻¹. Its cell is the wider one. The face has rearranged under the bound molecule, in that 1 of its Co–O bonds parted. The binding includes that, and no barrier to it was searched for. The layer is crowded, in that its weakest molecule gains 0.6 eV less than a lone one in r²SCAN+rVV10. Any one molecule's loss can relieve that, so a fast loss may only thin the layer. ", "r²SCAN+rVV10": 1.54, "rev-vdW-DF2": 1.58, "optB88-vdW": 1.54}, {"member": "Hacac [acetylacetone (enol)]", "note": "C₅H₇O₂* + H₂O → Hacac + OH*. A stretch of its way has no located saddle, and a higher one may lie there. In r²SCAN+rVV10 its products lie 0.32 eV above that top, which can matter more to its rate. In r²SCAN+rVV10 that rate is 10^-3.0 s⁻¹. Its cell is the wider one. The layer is crowded, in that its weakest molecule gains 0.7 eV less than a lone one in r²SCAN+rVV10. Any one molecule's loss can relieve that, so a fast loss may only thin the layer.", "r²SCAN+rVV10": 1.66, "rev-vdW-DF2": 1.68, "optB88-vdW": 1.67}, {"member": "SiMe₂(NMe₂)₂ [bis(dimethylamino)dimethylsilane]", "note": "C₆H₁₇N₂Si* + H₂O → SiMe₂(NMe₂)₂ + OH*. In r²SCAN+rVV10 that rate is 10^-3.7 s⁻¹. Its cell is the wider one.", "r²SCAN+rVV10": 1.74, "rev-vdW-DF2": 1.86, "optB88-vdW": 1.82}, {"member": "SiMe₃(NMe₂) [(dimethylamino)trimethylsilane]", "note": "C₅H₁₄NSi* + H₂O → SiMe₃(NMe₂) + OH*. In r²SCAN+rVV10 that rate is 10^-1.2 s⁻¹. Its cell is the wider one.", "r²SCAN+rVV10": 1.48, "rev-vdW-DF2": 1.49, "optB88-vdW": 1.48}, {"member": "butanal", "note": "C₄H₇O* + H₂O → butanal + OH*. A stretch of its way has no located saddle, and a higher one may lie there. In r²SCAN+rVV10 that rate is 10^-10.9 s⁻¹. Its cell is the wider one. The layer is crowded, in that its weakest molecule gains 0.4 eV less than a lone one in r²SCAN+rVV10. Any one molecule's loss can relieve that, so a fast loss may only thin the layer.", "r²SCAN+rVV10": 2.48, "rev-vdW-DF2": 2.55, "optB88-vdW": 2.56}, {"member": "hexyne [3-hexyne]", "note": "C₆H₉* + H₂O → hexyne + OH*. A stretch of its way has no located saddle, and a higher one may lie there. In r²SCAN+rVV10 that rate is 10^-4.3 s⁻¹. Its cell is the wider one. The layer is crowded, in that its weakest molecule gains 1.4 eV less than a lone one in r²SCAN+rVV10. Any one molecule's loss can relieve that, so a fast loss may only thin the layer.", "r²SCAN+rVV10": 1.8, "rev-vdW-DF2": 2.0}]}]}